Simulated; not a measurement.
{"formula": "Tl2Cu2ThSe4", "space_group": "C2/m", "property": "orbital make-up of the electronic states", "method": {"name": "r²SCAN+rVV10, with Löwdin's projections of the states", "program": "our DFT code", "known_error": "In our tests on 61 crystals, our DFT code and VASP agreed within 0.05 eV on a centre and 1 point on a share nine times in ten, but another choice of orbitals often changes a share by 10 to 60% of itself, and typically moves a centre by 0.1 eV, or by 0.3 for an early metal's d and 0.7 for a metal's p."}, "notes": ["Our DFT code projects the states on free atoms' orbitals, made orthogonal by Löwdin's method, and our own script averages over energy, so counts and shares are approximate.", "A shell's centre is the mean energy of the middle 80% of its filled states, over all its element's atoms, and its marks are the means around their 10% and 90% points. Its count includes its share of the bonds, so a formally empty shell has one too.", "Energies are from the valence-band top, and states are counted down to −12 eV, or −17 for Tl 6s, Tl 6p, Th 6d and Se 4p. A shell may have gaps between its marks, so its centre is a mean and needn't be a level. Weight in a distant band can pull a mark far out, and the centre too.", "The shares of the highest filled and the lowest empty state are means over any states that are degenerate with them. Those within 0.3 eV can differ, since a flatter band nearby can outweigh that state.", "In reality the 5f states of Th are much changed by spin–orbit coupling and by correlation, which are left out, so their figures are only a rough guide.", "The rest of the states lies in shells that aren't named, such as most elements' outer s, or in no orbital, as between the atoms. Most metals' empty p shells aren't projected on, so their neighbours' counts and shares take in part of that weight.", "The d shell of Th is wide enough to take in part of the neighbours' states, so its weight in the filled states can be too high.", "The f shell of Th is empty in the free atom, so its count is mixed in from other states, and its weight in the filled states depends much on the projection.", "r²SCAN puts the empty f levels of Th too low, so their share of the lowest empty states can be too high.", "These states are calculated without spin–orbit coupling, which would split Se 4p, Th 5f, Th 6d and Tl 6p.", "The remaining notes are on the crystal's structure and ground state.", "r²SCAN+rVV10 puts Cu's and Ag's filled d levels too high, so such a compound's gap is typically 0.6 to 1.1 eV too narrow, and can close.", "With spin–orbit coupling a gap in r²SCAN+rVV10 is usually too narrow, so it needn't be nearer the real one than the gap without."], "values": {"filled_shells": {"Tl 6s": {"electrons_per_atom": 1.9, "centre_eV": -5.07, "lower_mark_eV": -6.5, "upper_mark_eV": -2.0}, "Tl 6p": {"electrons_per_atom": 0.9, "centre_eV": null, "lower_mark_eV": null, "upper_mark_eV": -1.2}, "Cu 3d": {"electrons_per_atom": 9.8, "centre_eV": -2.04, "lower_mark_eV": -3.5, "upper_mark_eV": -0.8}, "Th 6d": {"electrons_per_atom": 2.4, "centre_eV": null, "lower_mark_eV": null, "upper_mark_eV": -1.3}, "Th 5f": {"electrons_per_atom": 0.7, "centre_eV": -1.76, "lower_mark_eV": -3.8, "upper_mark_eV": -0.5}, "Se 4p": {"electrons_per_atom": 4.6, "centre_eV": -2.99, "lower_mark_eV": -5.2, "upper_mark_eV": -0.8}}, "shares_within_0.3_eV_of_the_valence_band_top_percent": {"Se 4p": 45, "Cu 3d": 44, "Th 6d": 3, "Th 5f": 3, "Tl 6p": 2, "Tl 6s": 1, "the rest": 2}, "shares_within_0.3_eV_of_the_conduction_band_bottom_percent": {"Th 6d": 45, "Tl 6p": 27, "Se 4p": 9, "Th 5f": 7, "Cu 3d": 3, "the rest": 10}, "shares_of_the_highest_filled_state_percent": {"Se 4p": 51, "Cu 3d": 43, "Th 5f": 3, "Tl 6p": 1, "the rest": 1}, "shares_of_the_lowest_empty_state_percent": {"Tl 6p": 54, "Th 6d": 22, "Se 4p": 6, "Cu 3d": 6, "the rest": 12}}, "structure": {"cell": {"a": 14.889, "b": 4.119, "c": 7.893, "beta": 109.59}, "sites": [["Tl", "4i", 0.1401, 0, 0.5693], ["Cu", "4i", 0.3153, 0, 0.0065], ["Th", "2a", 0, 0, 0], ["Se", "4i", 0.2044, 0, 0.1836], ["Se", "4i", 0.4744, 0, 0.2398]], "relaxed_in": "r²SCAN+rVV10", "starting_structure": "a calculated one from the Alexandria database"}, "ground_state": {"method": "r²SCAN+rVV10", "program": "our DFT code", "energy_above_hull_meV_per_atom": 4, "magnetic_order": "none"}, "notes_on_the_results": {"notes": ["Part of Tl 6p lies far down, among the s bands, which pull its lower mark down to −13.1 eV, and can pull its centre too, which comes out at −4.72 eV, so neither is given as a value.", "Part of Th 6d lies far down, among the s bands, which pull its lower mark down to −12.1 eV, and can pull its centre too, which comes out at −4.05 eV, so neither is given as a value."]}, "run_times": {"this_property": ["Our DFT code, r²SCAN+rVV10 single point with density of states (9 atoms, 196 k-points, 1,568-point k-mesh for the density of states): 35 s on 16 vCPUs (AMD EPYC)."]}}